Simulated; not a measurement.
{"reaction": "BH2(NEtMe) → BH(NEtMe) + H", "what": "Loss of H from (ethylmethylamino)borane as a radical, in the gas", "ligands": {"NEtMe": "ethylmethylamido"}, "about": "Each species is calculated as one uncharged molecule in vacuum, in its lowest form found, whatever its form in a real solid, liquid or vapour. Molecules are chosen to fill series, and some have never been made.", "series": ["Loss of H from MH2(NEtMe) as a radical, in the gas", "Loss of X from B(NEtMe)X2 as a radical, in the gas", "Loss of H from BH2Z as a radical, in the gas"], "method": {"program": "The DFT code, in Gaussian basis sets, with all electrons and scalar relativity (X2C).", "structures": "Shapes, conformers and spins were searched with the learned potential OrbMol-v2. The lowest few of each spin were then relaxed in PBE0-D3(BJ), which also gave the harmonic vibrations. That used x2c-TZVPPall on C and H, and the energies' basis on other atoms.", "energies": "Single points on those structures, each with a search for lower electronic states, in x2c-TZVPPall (quadruple zeta from K on) with added diffuse functions, and with no counterpoise correction. Open shells are unrestricted, and so is a singlet where that lowers it. Each species has the spin that is lowest in ωB97M-V, which is the main method. ωB97M(2) is a double hybrid.", "CCSD(T)": "On restricted Hartree–Fock orbitals, in x2c-TZVPPall, plus MP2's change on going to x2c-QZVPPall with added diffuse functions. Hf to Hg instead have cc-pwCVTZ-PP and cc-pwCVQZ-PP, with core potentials. The valence is correlated, with any shells just under it, and the rest is frozen. It isn't extrapolated to a complete basis.", "thermal_terms": "An ideal gas at 1 bar, of rigid rotors with PBE0-D3(BJ)'s unscaled harmonic vibrations. The entropy of modes under about 100 cm⁻¹ is damped by Grimme's formula. Only one conformer counts, so entropies and free energies of floppy molecules are rough. All the methods share these terms, and the spin–orbit shift.", "charges_and_bond_orders": "Intrinsic charges and spin populations come from the DFT code's own form of intrinsic atomic orbitals, and bond orders are Wiberg–Mayer indices in similar orbitals.", "spin_orbit_coupling": "Only degenerate radicals' first-order lowering is counted, from their PBE0 orbitals, or for a free atom from the DFT code's built-in PBE atom."}, "check_against_measurements": "This reaction counts as unchecked, as the check had too few cases like it. On 36 measured main-group bond enthalpies (nearly all to H, halogens or alkyls, and none of them to Ga or In), ωB97M-V is off by a mean of 10 kJ/mol (3.1%), and passes the marks that were set beforehand.", "check_of_the_search": "Of 139 random reactions that were searched again, with 2.5 times the effort and other random starts, 0 of 263 species and 2 of 32 saddles came out over 4 kJ/mol lower. The largest fall in a barrier was 41 kJ/mol (13%). The reaction enthalpies moved by a mean of 0.1 kJ/mol (0.04%). That leaves out 1 whose repeat hadn't ended.", "products_less_reactants": {"enthalpy_at_298_K_kJ_per_mol": {"ωB97M-V": 449.8, "PBE0-D3(BJ)": 426.1, "r²SCAN-D4": 422.1, "ωB97M(2)": 445.8, "CCSD(T)": 443.7}, "agreement": "The 5 values agree on its sign. They span 28 kJ/mol, or 6% of ωB97M-V's.", "its_parts_kJ_per_mol": {"ωB97M-V electronic energy": 472.6, "spin–orbit shift": 0.0, "PBE0-D3(BJ) zero-point energy": -28.8, "heating to 298 K": 6.0}, "PBE0-D3(BJ)_entropy_at_298_K_J_per_mol_K": 119, "ωB97M-V_Gibbs_energy_at_1_bar_kJ_per_mol": {"298 K": 414, "500 K": 389, "700 K": 363}, "D3(BJ)_dispersion's_part_of_PBE0's_value_kJ_per_mol": 0.7}, "the_broken_bond_in_PBE0-D3(BJ)": {"ligand": "H", "distances_Å": {"B–H": 1.197}, "bond_order": 0.98, "relaxed_force_constant_N_per_m": 368, "ligand's_intrinsic_charge_e": 0.0, "ligand's_Bader_charge_e": -0.64, "electronic_energy_to_part_the_unrelaxed_fragments_kJ_per_mol": 451, "their_relaxation_afterwards_kJ_per_mol": {"the rest": -2, "the ligand": 0}}, "ceilings_on_the_rate": {"method": "A rough ceiling, as no path was searched: the equilibrium constant, times the rate at which the two products would rejoin if every collision of hard spheres 5 Å across did so, and at most kT/h. A barrier to rejoining, a change of spin or the need to line up makes the real rate lower, perhaps by powers of ten. It's the forward rate alone, in the high-pressure limit, so a small molecule at a reactor's pressure can be far slower, and a surface far faster. The rates aren't checked against measurements, and an error of 10 kJ/mol changes one 8-fold at 300 °C. The methods share their entropies, whose error can be tenfold too, and isn't in the spread.", "200 °C": {"log10_of_the_rate_per_s": {"ωB97M-V": -32.8, "PBE0-D3(BJ)": -30.2, "r²SCAN-D4": -29.7, "ωB97M(2)": -32.3, "CCSD(T)": -32.1}, "spread_across_methods_in_powers_of_ten": 3.1, "in_ωB97M-V": {"set_by": "the products' parting", "ΔH_kJ_per_mol": 453, "log10_of_the_prefactor_of_exp(−ΔH/RT)_per_s": 17.2}}, "300 °C": {"log10_of_the_rate_per_s": {"ωB97M-V": -24.1, "PBE0-D3(BJ)": -21.9, "r²SCAN-D4": -21.6, "ωB97M(2)": -23.7, "CCSD(T)": -23.5}, "spread_across_methods_in_powers_of_ten": 2.5, "in_ωB97M-V": {"set_by": "the products' parting", "ΔH_kJ_per_mol": 454, "log10_of_the_prefactor_of_exp(−ΔH/RT)_per_s": 17.3}}, "400 °C": {"log10_of_the_rate_per_s": {"ωB97M-V": -18.0, "PBE0-D3(BJ)": -16.1, "r²SCAN-D4": -15.8, "ωB97M(2)": -17.7, "CCSD(T)": -17.5}, "spread_across_methods_in_powers_of_ten": 2.1, "in_ωB97M-V": {"set_by": "the products' parting", "ΔH_kJ_per_mol": 455, "log10_of_the_prefactor_of_exp(−ΔH/RT)_per_s": 17.3}}}, "species": [{"species": "BH2(NEtMe)", "name": "(ethylmethylamino)borane", "formula": "C3H10BN", "spin": "singlet", "starts_relaxed": {"by the learned potential": 32, "by DFT, until clearly higher": 2}, "in_PBE0-D3(BJ)": {"bonds_to_the_centre": [{"ligand": "H", "count": 2, "distances_Å": {"B–H": 1.197}, "bond_order": 0.98, "relaxed_force_constant_N_per_m": 368, "ligand's_intrinsic_charge_e": 0.0}, {"ligand": "NEtMe", "count": 1, "distances_Å": {"B–N": 1.384}, "bond_order": 1.46, "relaxed_force_constant_N_per_m": 691, "ligand's_intrinsic_charge_e": 0.04}], "angles_degrees": {"H–B–H": [122], "H–B–N": [119]}, "centre's_charge_e": {"intrinsic": -0.04, "Bader": 1.97}, "dipole_moment_D": 2.03, "highest_filled_level_eV": -7.39, "orbital_gap_eV": 7.19, "zero_point_energy_kJ_per_mol": 350.4, "entropy_at_298_K_J_per_mol_K": 331, "strongest_harmonic_infrared_bands_[cm⁻¹,km/mol]": [[1545, 77], [2564, 121], [2645, 147], [3025, 90], [3134, 59]], "atoms_Å": "B 0.000 0.000 0.000; H -0.556 -0.064 -1.058; H 1.006 0.632 0.151; C 0.693 -1.977 2.814; C 0.077 -0.651 2.403; N -0.535 -0.673 1.085; C -1.752 -1.452 1.004; H 1.459 -2.281 2.098; H 1.160 -1.886 3.796; H -0.050 -2.774 2.877; H -0.680 -0.353 3.138; H 0.843 0.123 2.395; H -1.570 -2.510 1.213; H -2.489 -1.091 1.729; H -2.172 -1.367 0.005"}}, {"species": "BH(NEtMe)", "name": "(ethylmethylamido)hydridoboron", "formula": "C3H9BN", "spin": "doublet", "⟨S²⟩_in_ωB97M-V": 0.753, "starts_relaxed": {"by the learned potential": 32, "by DFT, until clearly higher": 3}, "in_PBE0-D3(BJ)": {"bonds_to_the_centre": [{"ligand": "H", "count": 1, "distances_Å": {"B–H": 1.196}, "bond_order": 0.98, "relaxed_force_constant_N_per_m": 367, "ligand's_intrinsic_charge_e": 0.01}, {"ligand": "NEtMe", "count": 1, "distances_Å": {"B–N": 1.373}, "bond_order": 1.48, "relaxed_force_constant_N_per_m": 704, "ligand's_intrinsic_charge_e": 0.03}], "angles_degrees": {"H–B–N": [125]}, "centre's_charge_e": {"intrinsic": -0.05, "Bader": 1.37}, "centre's_intrinsic_spin_population": 1.0, "dipole_moment_D": 2.42, "highest_filled_level_eV": -5.22, "orbital_gap_eV": 4.48, "zero_point_energy_kJ_per_mol": 321.5, "entropy_at_298_K_J_per_mol_K": 336, "strongest_harmonic_infrared_bands_[cm⁻¹,km/mol]": [[1230, 43], [1536, 50], [2609, 123], [3027, 85], [3134, 52]], "atoms_Å": "B 0.000 0.000 0.000; H -0.501 -1.026 0.357; C 1.566 1.666 -2.646; C 0.469 1.826 -1.610; N -0.169 0.571 -1.237; C -0.998 -0.018 -2.275; H 2.025 2.633 -2.858; H 1.187 1.270 -3.589; H 2.343 0.992 -2.279; H 0.881 2.261 -0.699; H -0.301 2.512 -1.982; H -1.481 -0.913 -1.889; H -1.769 0.690 -2.594; H -0.407 -0.295 -3.152"}}, {"species": "H", "name": "hydrogen atom", "formula": "H", "smiles": "[H]", "spin": "doublet", "⟨S²⟩_in_ωB97M-V": 0.75}], "run_times": ["search over shapes, conformers and spins, with the learned potential OrbMol-v2, 2 runs (14 to 15 atoms): 38 s each on 4 vCPUs (AMD EPYC).", "PBE0-D3(BJ) relaxations and vibrations, in the DFT code, 3 runs (1 to 15 atoms): 4 to 162 s each on 4 vCPUs (AMD EPYC, Intel Xeon).", "single points in four functionals, with PBE0's charges and bond orders, in the DFT code, 3 runs (1 to 15 atoms): 7 to 81 s each on 4 vCPUs (AMD EPYC, Intel Xeon).", "CCSD(T) in a triple-zeta basis, and MP2 in a quadruple-zeta one, in the DFT code, 2 runs (14 to 15 atoms): 53 to 142 s each on 16 vCPUs (AMD EPYC).", "CCSD(T) in a triple-zeta basis, and MP2 in a quadruple-zeta one, in the DFT code (1 atoms): 2 s on 4 vCPUs (AMD EPYC).", "PBE0-D3(BJ) single points of the two unrelaxed fragments, in the DFT code (14 atoms): 6 s on 4 vCPUs (AMD EPYC)."]}